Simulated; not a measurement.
{"formula": "Sr3TeS2", "space_group": "Immm", "property": "point defect", "of": {"defect": "Sr vacancy", "site": ["Sr", "4i", 0, 0, 0.3176]}, "method": {"name": "HSE06 supercell at one k-point, with the atoms held where r²SCAN+rVV10 left them after a search in PBEsol, and corrected for its size", "program": "VASP 6.6.1, with our DFT code for the band gap and the permittivities, and pydefect 0.10.1 for the correction", "known_error": "This sort of defect wasn't checked systematically, but donors' levels deeper than 0.1 eV were 0.3 eV from measured ones on average, and anion vacancies' 0.5 eV; it binds localised holes less deeply than our study in r²SCAN, by up to 2 eV in the widest gaps."}, "notes": ["Charges from +4 to −2 were calculated, in a supercell of 48 atoms whose images lie 10.8 Å apart. There, at one mean-value k-point, away from Γ, VASP relaxed 35 defect structures with PBEsol, and then, with r²SCAN+rVV10, the best at each charge that the defect held. A relaxation stops, often at its first step in the second functional, once it is predicted to gain under 4 meV more in the first or 8 meV in the second, and that gain is counted. One that runs out of steps may have up to 50 meV left. The size correction (after Kumagai and Oba) uses a static permittivity of 10.6 to 14.2 by axis. Of two sites it is on the one that is lowest at a charge of −2, by 0.10 eV in PBEsol. Its other charges were started only there, and on another site its levels may differ.", "At a charge of 0 or above, the vacancy's holes can bond the anions around it in many ways. So further starting structures brought those anions together, or moved one towards the empty site. The most promising new structures, if any, were also relaxed in r²SCAN+rVV10, and count where it finds them clearly lower. A still lower one isn't ruled out.", "The remaining notes are on the crystal's structure and ground state.", "The gap in r²SCAN+rVV10 is typically 20 to 30% too narrow, by our tests.", "With spin–orbit coupling a gap in r²SCAN+rVV10 is usually too narrow, so it needn't be nearer the real one than the gap without."], "caution": "Some of these results are doubtful; see the notes after them.", "values": {"host_band_gap_eV": 2.65, "stable_charges": [2, 0, -2], "further_charges_may_be_stable": true, "transition_levels": [{"charges": "+2/0", "above_valence_band_eV": 0.48, "below_conduction_band_eV": 2.17}, {"charges": "0/-2", "above_valence_band_eV": 0.72, "below_conduction_band_eV": 1.93}]}, "structure": {"cell": {"a": 4.384, "b": 6.296, "c": 13.246}, "sites": [["Sr", "2a", 0, 0, 0], ["Sr", "4i", 0, 0, 0.3176], ["Te", "2d", 0.5, 0, 0.5], ["S", "4j", 0.5, 0, 0.165]], "relaxed_in": "r²SCAN+rVV10", "starting_structure": "a calculated one from the Alexandria database"}, "ground_state": {"method": "r²SCAN+rVV10", "program": "our DFT code", "energy_above_hull_meV_per_atom": 55, "magnetic_order": "none"}, "notes_on_the_results": {"notes": ["VASP then ran HSE06 on seven of the defect's structures and on the perfect cell, with the atoms held. Those are the states that were stable in r²SCAN or might become so, and the hybrid hasn't tested any other charge. The valence-band top is the perfect cell's highest level, moved by r²SCAN's step from its k-point to the true top, and the gap of 2.6 eV is HSE06's by our DFT code. These values leave out spin–orbit coupling, which narrows the ground state's gap by 0.10 eV.", "As the Fermi level rises through the gap, the defect's charge goes from +2 to 0, then −2. (+2/0) lies 0.48 eV above the valence-band top and 2.17 eV below the conduction-band bottom. It takes more than one electron at once (negative U), and there the charge +1 lies 0.35 eV higher. (0/−2) lies 0.72 eV above the valence-band top and 1.93 eV below the conduction-band bottom. It takes more than one electron at once, but there the charge −1 lies 0.10 eV higher, so near that a negative U isn't shown.", "Counting from the valence-band top, the study from r²SCAN+rVV10's energies, in the same gap, has (+2/−1) unsettled at 0.40 eV; (−1/−2) at 0.93 eV. That study's energy at a charge of −1 isn't plain r²SCAN's, whose self-interaction tends to spread a carrier. The trapped hole's energy is taken from its orbital, as calculated in the same structure without that carrier.", "At a charge of −2, its 4 nearest S (at first 2.98 to 3.16 Å away) move about 0.2 Å outwards, and its 2 nearest Te (at first 3.26 Å away) move about 0.05 Å inwards. At a charge of 0, its 4 nearest S (at first 2.98 to 3.16 Å away) move about 0.2 Å outwards, and its 2 nearest Te (at first 3.26 Å away) move about 0.85 Å inwards, and two Te have formed a bond of 2.80 Å. At a charge of +2, one Te atom nearby moves 2.7 Å, into the empty site, and then has 2 S at 2.58 to 2.72 Å and 1 Te at 3.08 Å.", "With self-interaction taken out, the study in r²SCAN traps a hole 0.93 eV from the valence-band top, at a charge of −1. Methods can differ by half an eV or more on such a carrier, even on one structure.", "At a charge of +2 it has in effect become Te on Sr's site beside a vacancy of Te. No barrier to that change was calculated, so a plain vacancy may persist, with other levels. Only the nearest neighbours are listed, so longer bonds may be left out.", "HSE06 often makes so wide a gap too narrow, by a few tenths of an eV or, in the widest, by over 2 eV, so levels may lie further from one edge or both than is given, and one just inside the true gap may be missed."]}, "run_times": {"this_property": ["Our DFT code, r²SCAN single point, 2 runs (6 atoms): 6 s (48 k-points) and 10 s (192 k-points) on 4 vCPUs (AMD EPYC).", "Our DFT code, r²SCAN single point with band energies, 3 runs (6 atoms): from 8 s (48 k-points, bands at 24 k-points) to 13 s (48 k-points, bands at 78 k-points) on 4 vCPUs, summing to 31 s.", "Our DFT code, HSE06 single point with band energies (6 atoms, 48 k-points, bands at 2 k-points): 45 s on 16 vCPUs (Intel Xeon).", "Our DFT code, r²SCAN DFPT Γ-point phonons, permittivity and Born charges with their ground state (6 atoms, 72 k-points, further k-points of its own for the field's response): 37 s on 16 vCPUs (Intel Xeon).", "pydefect, finite-size charge corrections, 44 runs: 2 to 3 s each on 4 vCPUs, summing to 1.9 min.", "Its runs, timed or not, include those on the perfect crystal, and the semilocal search for the defect's structures."]}}